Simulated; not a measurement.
{"series": "Grain boundaries in Au (fcc): twist on (111)", "what_changes": "the twist angle", "about": "These values are gathered from the members' own records, and the series may have further members that aren't given here. A pair of members is compared in the methods that have both. The methods disagree on it if two put it in opposite orders, each by more than any stated margin, and it's otherwise too close to tell if one is within that margin. Signs are counted likewise. A percentage is null where the mean size is within the margin. Agreement between methods doesn't show that they're right.", "quantities": [{"quantity": "the boundary's energy, in J/m²", "methods_and_checks": ["DFT at 0 K in the DFT code, on the lowest form that a search with potentials found, but for any that was set aside. r²SCAN relaxed it, and PBEsol and RPBE are single points, scaled to their own bulk volumes. The parted faces keep the boundary's repeat, with no larger reconstruction, and may keep part of the boundary. This sort missed its lab check, of clean boundaries in metals. The median of three of our higher-energy boundaries stood for a polycrystal. The energies were measured hot, and ours are at 0 K. Works of separation are unchecked."], "members": [{"member": "21.8°, Σ21 (111) twist boundary", "r²SCAN": 0.155, "PBEsol": 0.213, "RPBE": 0.135}, {"member": "38.2°, Σ7 (111) twist boundary", "r²SCAN": 0.157, "PBEsol": 0.213, "RPBE": 0.137}, {"member": "60.0°, Σ3 (111)[1-10] symmetric tilt boundary", "r²SCAN": 0.016, "PBEsol": 0.016, "RPBE": 0.013}], "agreement": {"margin": 0.02, "all methods": {"on_each_member's_sign": {"agree": 2, "disagree": 0, "too_close_to_tell": 1}, "on_each_pair's_order": {"agree": 2, "disagree": 0, "too_close_to_tell": 1}}, "PBEsol against r²SCAN": {"on_each_member's_sign": {"agree": 2, "disagree": 0, "too_close_to_tell": 1}, "on_each_pair's_order": {"agree": 2, "disagree": 0, "too_close_to_tell": 1}, "mean_difference": 0.038, "mean_absolute_difference_as_percent_of_the_mean_size": 34.8, "mean_absolute_difference_in_changes_between_members_as_percent_of_their_mean_size": 41.1}, "RPBE against r²SCAN": {"on_each_member's_sign": {"agree": 2, "disagree": 0, "too_close_to_tell": 1}, "on_each_pair's_order": {"agree": 2, "disagree": 0, "too_close_to_tell": 1}, "mean_difference": -0.0143, "mean_absolute_difference_as_percent_of_the_mean_size": 13.1, "mean_absolute_difference_in_changes_between_members_as_percent_of_their_mean_size": 12.1}}}, {"quantity": "the work of separation, in J/m²", "methods_and_checks": ["DFT at 0 K in the DFT code, on the lowest form that a search with potentials found, but for any that was set aside. r²SCAN relaxed it, and PBEsol and RPBE are single points, scaled to their own bulk volumes. The parted faces keep the boundary's repeat, with no larger reconstruction, and may keep part of the boundary. This sort missed its lab check, of clean boundaries in metals. The median of three of our higher-energy boundaries stood for a polycrystal. The energies were measured hot, and ours are at 0 K. Works of separation are unchecked."], "members": [{"member": "21.8°, Σ21 (111) twist boundary", "r²SCAN": 1.62, "PBEsol": 1.8, "RPBE": 0.93}, {"member": "38.2°, Σ7 (111) twist boundary", "r²SCAN": 1.62, "PBEsol": 1.8, "RPBE": 0.93}, {"member": "60.0°, Σ3 (111)[1-10] symmetric tilt boundary", "r²SCAN": 1.76, "PBEsol": 1.99, "RPBE": 1.05}], "agreement": {"margin": 0.04, "all methods": {"on_each_member's_sign": {"agree": 3, "disagree": 0}, "on_each_pair's_order": {"agree": 2, "disagree": 0, "too_close_to_tell": 1}}, "PBEsol against r²SCAN": {"on_each_member's_sign": {"agree": 3, "disagree": 0}, "on_each_pair's_order": {"agree": 2, "disagree": 0, "too_close_to_tell": 1}, "mean_difference": 0.197, "mean_absolute_difference_as_percent_of_the_mean_size": 11.8, "mean_absolute_difference_in_changes_between_members_as_percent_of_their_mean_size": 35.7}, "RPBE against r²SCAN": {"on_each_member's_sign": {"agree": 3, "disagree": 0}, "on_each_pair's_order": {"agree": 2, "disagree": 0, "too_close_to_tell": 1}, "mean_difference": -0.697, "mean_absolute_difference_as_percent_of_the_mean_size": 41.8, "mean_absolute_difference_in_changes_between_members_as_percent_of_their_mean_size": 14.3}}}, {"quantity": "the excess volume, in Å³/Å²", "methods_and_checks": ["DFT at 0 K in the DFT code, on the lowest form that a search with potentials found, but for any that was set aside. r²SCAN relaxed it, and PBEsol and RPBE are single points, scaled to their own bulk volumes. The parted faces keep the boundary's repeat, with no larger reconstruction, and may keep part of the boundary. This sort missed its lab check, of clean boundaries in metals. The median of three of our higher-energy boundaries stood for a polycrystal. The energies were measured hot, and ours are at 0 K. Works of separation are unchecked."], "members": [{"member": "21.8°, Σ21 (111) twist boundary", "r²SCAN": 0.19}, {"member": "38.2°, Σ7 (111) twist boundary", "r²SCAN": 0.18}, {"member": "60.0°, Σ3 (111)[1-10] symmetric tilt boundary", "r²SCAN": 0.02}]}]}